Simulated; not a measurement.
{"formula": "ZrTi5", "space_group": "Cmmm", "property": "Bader charges", "method": {"name": "r²SCAN, with Bader's analysis of an all-electron density by linearised augmented plane waves (LAPW), on the structure that was relaxed by PAW", "program": "The DFT code, after a first analysis in the DFT code", "known_error": "LAPW is used since a first analysis by PAW showed a very flat density between the atoms. There a small change of the density can create, remove or multiply the electrons outside the atoms, and the DFT code warns that even a small error or strain can change an atom's charge by over 1 e. We give no figure for LAPW's own error, and these values are for one functional, one volume and one k-mesh, and for its default basis. A larger basis can still change or remove a faint maximum."}, "notes": ["Sites are numbered by element in the order of the structure's list, and are given only where an element's atoms differ by 0.05 e or more.", "A Bader charge is not an oxidation state: in a salt it's usually smaller, and in an alloy it also counts how the atoms share the space.", "Our own script averages the atoms' charges, and gives any maximum of the density on a bond between two like atoms of a non-metal or metalloid to those atoms.", "Electrons between the atoms, as in an electride, count as an atom's unless the density has a maximum there."], "caution": "The crystal's structure or ground state is in some doubt; see the notes after the results.", "values": {"mean_charges_e": {"Zr": -0.31, "Ti": 0.13}, "charges_of_unlike_sites_e": {"Ti1": 0.05, "Ti2": 0.15, "Ti3": 0.14}, "mean_basin_volumes_Å3": {"Zr": 23.2, "Ti": 17.1}, "electrons_outside_the_atoms_per_formula_unit": 0.33}, "structure": {"cell": {"a": 4.165, "b": 12.718, "c": 4.164}, "sites": [["Zr", "2a", 0, 0, 0], ["Ti", "2c", 0.5, 0, 0.5], ["Ti", "4i", 0, 0.327, 0], ["Ti", "4j", 0, 0.1722, 0.5]], "relaxed_in": "r²SCAN", "starting_structure": "a calculated one from the Alexandria database"}, "ground_state": {"method": "r²SCAN", "program": "dft", "energy_above_hull_meV_per_atom": 101, "magnetic_order": "antiferromagnetic"}, "notes_on_the_results": {"notes": ["The density has maxima away from the nuclei, whose 0.33 electrons per formula unit belong to no atom.", "Those maxima are faint: on the way to a nearby nucleus the density falls by at most 0.18%. The charges of a formula unit's atoms add up to the electrons outside the atoms, and so depend on them too.", "A run by PAW on the same build, with a cutoff of 700 eV, has 0.32 electrons per formula unit outside the atoms, and the same charges within 0.01 e.", "The LAPW run was spin-polarised, and its cell of 12 atoms ended with an absolute magnetisation of 3.66 μB, for the first analysis's 3.34.", "The remaining notes are on the crystal's structure and ground state.", "Another structure of this formula, one from OQMD in space group C2/c, lies 73 meV per atom below the crystal.", "Only some starts reach its moments, and DFT often gives such a metal moments that the real one lacks, so this one's may not be real."]}, "run_times": {"this_property": ["r²SCAN single point with Bader charges (12 atoms, 384 k-points, spin-polarised): 97 s on 16 vCPUs (Intel Xeon).", "r²SCAN all-electron LAPW single point with Bader charges (12 atoms, 384 k-points, spin-polarised): 13 min on 4 vCPUs (Intel Xeon).", "r²SCAN single point with Bader charges (12 atoms, 384 k-points, spin-polarised, 700 eV cutoff): 2.8 min on 4 vCPUs (Intel Xeon).", "Together these used 88 vCPU-minutes."]}}